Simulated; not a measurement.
{"formula": "Tl2CeP2S7", "space_group": "P2_1/c", "property": "the gap and the moments in a hybrid functional", "method": {"name": "a hybrid functional, starting from the crystal as relaxed in r²SCAN+rVV10", "program": "dft", "settings": {"hybrid": "B3LYP"}, "run_in": "B3LYP", "as_run": ["The DFT code calculated the crystal as relaxed in r²SCAN+rVV10, with no atom moved and in its magnetic order, in B3LYP, which has 20% exact exchange at every range, with parameters fitted to molecules."], "in_general": "Bands and any moments are made self-consistent in the hybrid from the ground state's magnetic order, with atoms held and without spin–orbit coupling. The less a crystal screens, the more exact exchange it needs. In our tests against 125 nonmagnetic solids' measured gaps, HSE06 was mostly nearer where PBE0 gave under 5 eV, which averaged 0.5 too wide. PBE0 was nearer above. Beyond 6.5 eV both fell short. The DFT code gives the levels and the moments, and our own scripts find the band edges among them.", "caveats": ["Spin–orbit coupling, which is left out, may narrow this gap. In our tests on 202 insulators with thallium, pooled over methods from PBE and r²SCAN to hybrids and G₀W₀, it took 0.15 eV off the gap in the median, and up to 1.0."]}, "notes": ["The DFT code calculated the crystal as relaxed in r²SCAN+rVV10, with no atom moved and in its magnetic order, in B3LYP, which has 20% exact exchange at every range, with parameters fitted to molecules."], "values": {"band_gap_by_B3LYP_in_eV": 3.52}, "structure": {"cell": {"a": 9.219, "b": 6.714, "c": 20.46, "beta": 107.95}, "sites": [["Tl", "4e", 0.1782, 0.0152, 0.3145], ["Tl", "4e", 0.2465, 0.5153, 0.4907], ["Ce", "4e", 0.3373, 0.0277, 0.6514], ["P", "4e", 0.034, 0.0074, 0.453], ["P", "4e", 0.4312, 0.5121, 0.334], ["S", "4e", 0.0494, 0.2445, 0.6005], ["S", "4e", 0.0734, 0.7484, 0.0997], ["S", "4e", 0.2178, 0.0003, 0.7661], ["S", "4e", 0.2622, 0.0229, 0.4885], ["S", "4e", 0.4111, 0.0577, 0.2175], ["S", "4e", 0.4486, 0.7458, 0.3994], ["S", "4e", 0.4758, 0.2376, 0.8935]], "relaxed_in": "r²SCAN+rVV10", "starting_structure": "a measured one from the Crystallography Open Database"}, "notes_on_the_results": {"notes": ["Band gap (B3LYP): 3.52 eV, direct, at the zone-boundary point k = (0.5, 0, −0.5). Both edges belong to the majority spin. The conduction bands are as low at the zone-boundary point k = (0.5, 0, 0), to within 0.01 eV. Spin–orbit coupling, which is left out, may narrow this gap. In our tests on 202 insulators with thallium, pooled over methods from PBE and r²SCAN to hybrids and G₀W₀, it took 0.15 eV off the gap in the median, and up to 1.0. r²SCAN+rVV10's own gap is 0.92 eV, from a point near k = (0.17, 0.33, 0) to the zone-boundary point k = (0.5, 0, 0), and its least direct gap within one spin is 0.94 eV. Here k is in the reciprocal axes of the conventional cell.", "Moments in B3LYP: Ce 0.98 (0.99 before) μB, with a net moment of 1.00 μB per formula unit."]}, "run_times": {"this_calculation": ["B3LYP single point, with its SCF unconverged (48 atoms, 4 k-points, spin-polarised): 3.4 min on 32 vCPUs (AMD EPYC).", "B3LYP single point (48 atoms, 4 k-points, spin-polarised): 41 min on 32 vCPUs (AMD EPYC).", "B3LYP single point with band energies, with its SCF unconverged (48 atoms, 4 k-points, bands at 7 k-points, spin-polarised): 3.0 min on 32 vCPUs (AMD EPYC).", "B3LYP single point with band energies (48 atoms, 4 k-points, bands at 7 k-points, spin-polarised): 47 min on 32 vCPUs (AMD EPYC).", "Together these used 50 vCPU-hours."]}}